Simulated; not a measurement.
{"formula": "Pb3GeBr6Cl2", "space_group": "C2/m", "property": "band gap", "method": {"name": "HSE06, without phonons or spin–orbit coupling, but for the values that name the coupling", "program": "dft", "known_error": "In our tests on ten halides of Tl or Pb, HSE06 without spin–orbit coupling missed the measured gap by 0.3 eV on average, either way."}, "notes": ["The change that spin–orbit coupling makes to the gap is from HSE06 made self-consistent with it.", "In our tests on five halides of Tl or Pb, HSE06's gap with the coupling was 0.4 to 1.0 eV narrower than the measured one.", "Coordinates of k are in the reciprocal axes of the conventional cell."], "values": {"band_gap_eV": 2.86, "gap_type": "indirect", "valence_top_at": "zone-boundary point k = (1, 0, 0)", "conduction_bottom_at": "Γ", "least_direct_gap_eV": 3.02, "least_direct_gap_at": "Γ", "band_gap_with_spin_orbit_eV": 2.36, "least_direct_gap_with_spin_orbit_eV": 2.49}, "structure": {"cell": {"a": 14.52, "b": 8.512, "c": 6.453, "beta": 92.6}, "sites": [["Pb", "2a", 0, 0, 0], ["Pb", "4f", 0.25, 0.25, 0.5], ["Ge", "2d", 0, 0.5, 0.5], ["Br", "4i", 0.3481, 0, 0.7582], ["Br", "8j", 0.0809, 0.2638, 0.7528], ["Cl", "4i", 0.1714, 0, 0.2441]], "relaxed_in": "r²SCAN+rVV10", "starting_structure": "a calculated one from the Alexandria database"}, "ground_state": {"method": "r²SCAN+rVV10", "program": "dft", "energy_above_hull_meV_per_atom": 68, "band_gap_eV": 2.42, "band_gap_with_spin_orbit_eV": 1.95, "magnetic_order": "none"}, "run_times": {"this_property": ["HSE06 single point with band energies, 2 runs (12 atoms): 11 s (12 k-points, bands at 1 k-point) and 39 s (36 k-points, bands at 4 k-points) on 16 vCPUs (Intel Xeon).", "HSE06+SOC single point with band energies (12 atoms, 12 k-points, bands at 1 k-point): 1.9 min on 16 vCPUs (Intel Xeon).", "Together these used 43 vCPU-minutes."]}}